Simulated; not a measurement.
{"series": "Cr in place of Ge at the dislocations of Ge", "what_changes": "the dislocation", "about": "These values are gathered from the members' own records, and the series may have further members that aren't given here. A pair of members is compared in the methods that have both. The methods disagree on it if two put it in opposite orders, each by more than any stated margin, and it's otherwise too close to tell if one is within that margin. Signs are counted likewise. A percentage is null where the mean size is within the margin. Agreement between methods doesn't show that they're right.", "quantities": [{"quantity": "the binding energy at the best place found, with the Fermi level at mid-gap unless a note says otherwise, in eV (positive for attraction)", "methods_and_checks": ["Plane-wave PAW DFT, on periodic arrays of dislocations 1 to 4 nm apart. r²SCAN relaxed the structures, and the other methods are single points. This kind of calculation missed its small check against measurements. In Si, r²SCAN binds neutral O 44% and neutral B 90% more strongly than measured, and neutral Au 53% more weakly, though measurements average over sites. A weaker check of sites, mostly against images of nitride alloys, passed with 9 of 10: in eight cases in GaN, AlN and diamond (four from one experiment) r²SCAN puts the solute on the observed side of the core, as its size alone would, and in GaN it picks the dislocation that gathers more Al, but not the one that gathers more Mg. Binding energies in other hosts, and the charge levels, are unchecked."], "members": [{"member": "30° Shockley partial", "note": "Its charge is −1 at the core and −1 in the perfect crystal. Its record lists doubts.", "r²SCAN": 0.79, "HSE06": 0.89, "dielectric-dependent r²SCAN hybrid": 0.82}, {"member": "90° Shockley partial (double period)", "note": "Its charge is −1 at the core and −1 in the perfect crystal. Its record lists doubts.", "r²SCAN": 1.12, "HSE06": 1.21, "dielectric-dependent r²SCAN hybrid": 1.11}, {"member": "90° Shockley partial (single period)", "note": "Its charge is −1 at the core and −1 in the perfect crystal. Its record lists doubts.", "r²SCAN": 1.24, "HSE06": 1.38, "dielectric-dependent r²SCAN hybrid": 1.27}, {"member": "Lomer edge dislocation", "note": "Its charge is −2 at the core and 0 in the perfect crystal. Its Fermi level is 12% of the way up the gap. In r²SCAN the clean cell would itself take up charge at that Fermi level, so the neutral line isn't the true reference there. Its record lists other doubts.", "r²SCAN": 0.73, "HSE06": 0.86, "dielectric-dependent r²SCAN hybrid": 0.71}, {"member": "perfect screw dislocation (glide set)", "note": "Its charge is −1 at the core and −1 in the perfect crystal. Its Fermi level is 48% of the way up the gap. In r²SCAN the clean cell would itself take up charge at that Fermi level, so the neutral line isn't the true reference there. Its record lists other doubts.", "r²SCAN": 1.19, "HSE06": 1.35, "dielectric-dependent r²SCAN hybrid": 1.23}], "agreement": {"margin": 0.03, "all methods": {"on_each_member's_sign": {"agree": 5, "disagree": 0}, "on_each_pair's_order": {"agree": 8, "disagree": 0, "too_close_to_tell": 2}}, "HSE06 against r²SCAN": {"on_each_member's_sign": {"agree": 5, "disagree": 0}, "on_each_pair's_order": {"agree": 8, "disagree": 0, "too_close_to_tell": 2}, "mean_difference": 0.124, "mean_absolute_difference_as_percent_of_the_mean_size": 12.2, "mean_absolute_difference_in_changes_between_members_as_percent_of_their_mean_size": 12.7}, "dielectric-dependent r²SCAN hybrid against r²SCAN": {"on_each_member's_sign": {"agree": 5, "disagree": 0}, "on_each_pair's_order": {"agree": 10, "disagree": 0}, "mean_difference": 0.014, "mean_absolute_difference_as_percent_of_the_mean_size": 2.6, "mean_absolute_difference_in_changes_between_members_as_percent_of_their_mean_size": 11.3}}}]}